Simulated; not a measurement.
{"formula": "AgGaGeSe4", "space_group": "I-4", "property": "piezoelectric response", "method": {"name": "r²SCAN+rVV10, from the Berry phases and stresses of strained cells, the Born charges and the vibrations at Γ, at 0 K, with the response to a field in r²SCAN", "program": "dft", "known_error": "In our tests of r²SCAN on three crystals like wurtzite, d₃₃ was 2 to 20% from the measured one, and a soft crystal's coefficients, or those whose electrons' and atoms' parts largely cancel, can be much further off."}, "notes": ["The coefficients are the independent ones of one domain, in Voigt's notation, with x along a and y in the plane of a and b. e is for a held strain, and d for a free crystal. Both change sign in the inverted crystal.", "The remaining notes are on the crystal's structure and ground state.", "r²SCAN+rVV10 puts Cu's and Ag's filled d levels too high, so such a compound's gap is typically 0.6 to 1.1 eV too narrow, and can close."], "caution": "Some of these results are doubtful; see the notes after them.", "values": {"largest_longitudinal_e_C_per_m2": 0.14, "largest_longitudinal_d_pC_per_N": 2.5, "largest_shear_d_pC_per_N": 4.6, "size_of_hydrostatic_d_pC_per_N": 0.0, "largest_longitudinal_g_mV_m_per_N": 26.7, "largest_thickness_coupling_k2_percent": 0.3, "largest_shear_thickness_coupling_k2_percent": 0.7, "largest_clamped_film_e31f_C_per_m2": 0.14, "largest_harvesting_figure_GPa": 0.21, "e_C_per_m2": {"e14": 0.13, "e15": -0.01, "e31": 0.04, "e36": 0.09}, "d_pC_per_N": {"d14": 4.5, "d15": -0.4, "d31": 1.4, "d36": 3.5}, "elastic_constants_GPa": {"C11": 55.5, "C12": 24.3, "C13": 35.4, "C33": 57.4, "C44": 28.6, "C66": 25.7, "C16": 0.1}}, "structure": {"cell": {"a": 5.765, "c": 10.458}, "sites": [["Ag", "2a", 0, 0, 0], ["Ga", "2c", 0, 0.5, 0.25], ["Ge", "2b", 0, 0, 0.5], ["Se", "8g", 0.2207, 0.2409, 0.6383]], "relaxed_in": "r²SCAN+rVV10", "starting_structure": "a calculated one, made by putting other elements into a structure from the Materials Project or the Crystallography Open Database and relaxing it with the learned potential PET-OMat"}, "ground_state": {"method": "r²SCAN+rVV10", "program": "dft", "energy_above_hull_meV_per_atom": 0, "magnetic_order": "none"}, "notes_on_the_results": {"notes": ["The longitudinal e is largest in size along (x, y, z) = (0.58, 0.58, 0.58), at +0.14 C/m². Of that, −0.55 comes from the electrons with the atoms held, and +0.69 from the atoms' shifts.", "A plate's most nearly longitudinal thickness vibration has a coupling k² of up to 0.3%, with the plate's normal along (x, y, z) = (0.60, 0.60, 0.53). Along it, the static permittivity with the cell held is 10.3, and the stiffness against stretching is 76 GPa. A shear thickness vibration's k² is up to 0.7%, with the normal along (x, y, z) = (0.68, 0.74, 0.00). Its motion is along (x, y, z) = (0.00, 0.00, 1.00), with an e of 0.13 C/m² in size and a stiffness at zero field of 28.6 GPa. The static permittivity along that normal is 10.0.", "In a film that its substrate holds in the plane, the transverse coefficient e₃₁,f, which is the charge on its faces for a stretch in the plane, is up to 0.14 C/m² in size, with the film's normal along (x, y, z) = (0.67, 0.49, 0.56). With that normal, e₃₁,f is −0.14 C/m² for a stretch along (x, y, z) = (−0.03, 0.76, −0.65), against −0.06 for one across that. Of the −0.14, +0.37 comes from the electrons with the atoms held, and −0.51 from the atoms' shifts. The harvesting figure e₃₁,f²/ε is up to 0.21 GPa, with the normal along (x, y, z) = (0.67, 0.49, 0.55), where the film's relative permittivity is 10.3.", "In size, the largest longitudinal d is 2.5 pC/N, along (x, y, z) = (0.62, 0.53, 0.58). The largest voltage coefficient g of a plate with electrodes on its faces, which is d over the free crystal's permittivity, both along its normal, is 26.7 mV m/N, along (x, y, z) = (0.63, 0.54, 0.57). The largest shear coefficient of any cut is 4.6 pC/N in size, with the field along (x, y, z) = (0.68, 0.74, 0.00), and the shear in a plane that contains the field. The crystal isn't polar, so an equal pressure on all sides gives no polarisation.", "The electrons' and the atoms' parts largely cancel, so e and the figures that follow from it are rough."]}, "run_times": {"this_property": ["r²SCAN+rVV10 finite-difference Γ-point phonons with their ground state (7 atoms, 5×5×5 k-mesh): 55 s on 16 vCPUs (AMD EPYC).", "r²SCAN DFPT permittivity and Born charges with their ground state (7 atoms, 5×5×5 k-mesh, further k-points of its own for the field's response): 25 s on 16 vCPUs (AMD EPYC).", "r²SCAN+rVV10 single point with Berry-phase polarisation, 3 runs (7 atoms, 6×6×6 k-mesh): 14 to 21 s each on 4 vCPUs (AMD EPYC), summing to 54 s.", "r²SCAN+rVV10 single point with Berry-phase polarisation, 2 runs (7 atoms, 6×6×6 k-mesh): 9 to 12 s each on 16 vCPUs (AMD EPYC).", "Together these used 31 vCPU-minutes."]}}